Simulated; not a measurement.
{"formula": "Tl2Te3", "space_group": "Cc", "property": "an insulator's quasiparticle gap, as photoemission measures it", "method": {"name": "a repeat of G₀W₀, starting from the crystal as relaxed in r²SCAN+rVV10", "program": "VASP 6.6.1", "settings": {"start": "r²SCAN"}, "as_run": ["G₀W₀ was repeated only on a coarser k-mesh and with the smaller bases, with no estimate of the repeat's own error. The corrections for finer meshes and for the largest basis are our DFT code's in both results, and are unchecked."], "by_quantity": ["band gap, least direct gap: G₀W₀ from r²SCAN"], "the_first_calculation_in_general": "One step of many-body perturbation theory corrects a starting functional's band edges for screened exchange and correlation. Excitons, phonons and spin–orbit coupling, which usually lower absorption edges, are left out. Started from r²SCAN it averaged 0.1 eV above 24 simple solids' measured gaps, and started from HSE06 0.3, scattering by 0.2. From r²SCAN, shallow filled d levels left gaps too narrow, by 1.4 eV in CuCl and 0.5 in ZnO, probably partly because our basis is incomplete. Our DFT code calculates the quasiparticle levels. Our own scripts extrapolate them in plane waves and k-points, interpolate the corrections onto the crystal's denser bands, and for heavy atoms may estimate spin–orbit coupling from its effect in r²SCAN."}, "caution": "Some of these results are doubtful; see the notes after them.", "values": {"band_gap_by_G₀W₀_from_r²SCAN_in_eV": 0.79, "least_direct_gap_by_G₀W₀_from_r²SCAN_in_eV": 1.17, "excess_of_the_least_direct_gap_over_the_band_gap_by_G₀W₀_from_r²SCAN_in_eV": 0.38}, "structure": {"cell": {"a": 12.005, "b": 6.732, "c": 10.298, "beta": 123}, "sites": [["Tl", "4a", 0, 0.0127, 0], ["Tl", "4a", 0.0747, 0.4112, 0.7403], ["Te", "4a", 0.266, 0.2326, 0.5206], ["Te", "4a", 0.2852, 0.3537, 0.1375], ["Te", "4a", 0.3308, 0.0511, 0.8013]], "relaxed_in": "r²SCAN+rVV10", "starting_structure": "a calculated one from the Materials Project"}, "notes_on_the_results": {"notes": ["VASP repeated G₀W₀ from r²SCAN on the ground state's structure, with its own PAW files, on 4 k-points. A band edge lies off that mesh, so the two codes are taken to differ there as they do on it. VASP also repeated the runs that extrapolate the basis, up to a cutoff of 165 eV in the screening, on a coarse mesh. The corrections for finer meshes and higher cutoffs are our DFT code's.", "Band gap by G₀W₀: 0.79 eV with VASP's runs in place of those of our DFT code, against 0.75 from our DFT code alone. The least direct gap is 1.17 eV, against 1.13.", "G₀W₀ was repeated only on a coarser k-mesh and with the smaller bases, with no estimate of the repeat's own error. The corrections for finer meshes and for the largest basis are our DFT code's in both results, and are unchecked."]}, "run_times": {"this_calculation": ["VASP, G₀W₀@r²SCAN quasiparticle energies with their ground state, 2 runs (10 atoms, 4 k-points): 15 min (960 bands, 105 eV screening cutoff) and 22 min (912 bands, 100 eV screening cutoff) on 16 vCPUs (Intel Xeon).", "VASP, G₀W₀@r²SCAN quasiparticle energies with their ground state (10 atoms, 4 k-points, 1,800 bands, 165 eV screening cutoff): 25 min on 60 vCPUs (AMD EPYC).", "Together these used 35 vCPU-hours."]}}